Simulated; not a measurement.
{"formula": "HfTi4Rh5", "space_group": "P4/mmm", "property": "optical response and colour of a metal", "method": {"name": "r²SCAN", "program": "dft", "known_error": "In our tests on 21 metals, its reflectance near 633 nm missed the measured one by 4 percentage points in the median, but by 19 to 28 in copper, TiN and AuAl₂, and in an earlier test by 38 in VN."}, "notes": ["The spectrum is that of independent particles, without local fields or spin–orbit coupling. The free electrons' damping isn't calculated, but taken as 0.1 eV. The transitions between bands are smeared by 0.1 eV, and their lifetimes, which would smooth peaks and dips, are left out.", "A reflectance is a flat surface's at normal incidence, and the colour is that of its mirror reflection in daylight. They and ε are means over polarisations. The film is free-standing and has that mean ε, and the sunlight is AM1.5G. The sphere is far smaller than the wavelength, and a value for a range is a mean over photon energy. The dip is the lowest clear local minimum from 390 to 750 nm, and its place is only rough.", "The lowest plasmon is taken as the first energy at which ε₁ rises through zero with an ε₂ under 2, or under 5 if that zero is sharp. The strongest peak of energy loss can lie far higher. Over 8 eV ε₁ often grazes zero, so the plasmon can be many eV wide, and another zero could have counted. Its energy hasn't been tested against measurement."], "values": {"unscreened_plasma_energy_of_free_electrons_eV": 4.33, "least_unscreened_plasma_energy_over_polarisations_eV": 2.8, "polarisation_of_plasmon_and_onset": "across c", "lowest_plasmon_eV": 11.29, "interband_onset_eV": null, "reflectance_percent": {"450 nm": 46, "550 nm": 43, "633 nm": 48, "650 nm": 49}, "permittivity_at_633_nm": {"ε1": 1.6, "ε2": 16}, "dip_in_reflectance": {"wavelength_nm": 520, "reflectance_percent": 42}, "interband_ε2": {"0.5 eV": 86, "0.75 eV": 43, "1 eV": 23, "1.25 eV": 20, "1.5 eV": 19, "2 eV": 15, "3 eV": 18, "5 eV": 13}, "colour_CIELAB": {"L*": 72, "a*": 5, "b*": -2, "C*": 5}, "sunlight_absorbed_by_an_opaque_piece_percent": 43, "daylight_through_a_10_nm_film_percent": 30, "width_of_hyperbolic_range_eV": 0.0, "absorption_of_a_small_sphere_in_water_um2_per_um3": {"400 to 700 nm": 12, "700 to 1350 nm": 6.6}, "mean_interband_ε2_from_800_to_2500_nm": 34}, "structure": {"cell": {"a": 3.057, "c": 16.275}, "sites": [["Hf", "1a", 0, 0, 0], ["Ti", "2g", 0, 0, 0.21], ["Ti", "2g", 0, 0, 0.4042], ["Rh", "1d", 0.5, 0.5, 0.5], ["Rh", "2h", 0.5, 0.5, 0.119], ["Rh", "2h", 0.5, 0.5, 0.3081]], "relaxed_in": "r²SCAN", "starting_structure": "a calculated one from the Alexandria database"}, "ground_state": {"method": "r²SCAN", "program": "dft", "energy_above_hull_meV_per_atom": 44, "magnetic_order": "none"}, "notes_on_the_results": {"notes": ["The free electrons' plasma energy is 4.33 eV (4.9 across c and 2.8 along c). The plasmon is given for light polarised across c, where the crystal conducts best. That polarisation's ε₁ first rises through zero at 1.60 eV, but with an ε₂ of 19 that is too damped to count as a plasmon. The lowest zero that is sharp, or has little loss, is the plasmon at 11.29 eV.", "Up to 8 eV, the mean ε₂ of the transitions between bands has a local peak of 24 at 3.9 eV. For light polarised across c, the ε₂ of the transitions between bands is already over 1 at 0.3 eV, the lowest energy that is looked at, so no onset is given. A clear window, in which it stays under 1 just above the plasmon, is looked for only where the plasmon lies under 5 eV.", "At 633 nm, by axis, ε is 3.1 + 16i across c and −1.2 + 16i along c. Depending on the polarisation, it reflects 46% across c and 52% along c, a contrast of 5 points by the unrounded values.", "Between 0.5 and 5 eV, a small sphere of it in water absorbs with its most prominent peak at 2.10 eV, where its cross-section for each volume is 13 μm² per μm³ and ε is 0.23 + 13i for the polarisation that absorbs most. By 5 eV that cross-section has risen further, to 37. The sphere's plasmon needs ε₁ near −3.5 and a small ε₂.", "From 1.81 eV to 2.08 eV, ε₁ is negative for one polarisation and positive for another, and that is the widest of several such stretches. But to count as hyperbolic it has to be larger in size than ε₂ in both, and no such range is 0.05 eV wide. Within that stretch it comes nearest at 1.96 eV, where ε is 3.1 + 15i across c and −1.2 + 16i along c."]}, "run_times": {"this_property": ["r²SCAN single point with independent-particle optics (10 atoms, 392 k-points, 180 bands, k·p interpolation between the k-points): 2.6 min on 4 vCPUs (AMD EPYC)."]}}